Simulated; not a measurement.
{"property": "binding energies and charge levels of a defect pair", "host": "wurtzite GaN", "formula": "GaN", "space_group": "P6_3mc", "defect": "C on a site of Ga next to Zn on a site of Ga", "symbol": "C_Ga–Zn_Ga", "method": "The defects' values and the gaps are calculated by DFT, and not measured. The main ones are the hybrid HSE06's, with r²SCAN's beside them where those were obtained. The program is the DFT code, a plane-wave PAW code, at 420 eV, with one mean-value k-point in each supercell. In every functional the cell is held at r²SCAN's lattice, and the host's sites and the distances between them are r²SCAN's. At each charge r²SCAN relaxed many starts in the small cell (sites, bonds made or broken, spins and random moves), and the best of those in the main cell. HSE06 then relaxed the best few at the charges that might be stable, with further starts where a carrier might settle on one atom. Charged cells have Kumagai and Oba's correction (Phys. Rev. B 89, 195205), by our own code, with the static permittivity. Band edges are the perfect crystal's in the same functional, a hybrid's from a coarse mesh plus r²SCAN's change to a fine one, and they aren't shifted to the measured gap. As a check of the size, r²SCAN's lowest structures were relaxed again in the large cell. There is no spin–orbit coupling, dispersion term or vibrational energy. Each run's spin is collinear and fixed. Open shells with no net spin were tried only on dangling bonds in a covalent crystal, or where some moments had turned over by themselves. Holes on separate anions were mostly tried only with parallel spins, so their net spin is undecided.", "known_error": "Against 60 measured levels of pairs, most of them in Si and none a deep one in an oxide, this method's HSE06 missed by 0.09 eV on average and by at most 0.42, so close levels or spins may be in the wrong order, and 14 of the 60 came out metastable or at or beyond a band's edge. Against 18 measured binding energies HSE06 missed by 0.21 eV on average and by at most 0.74, nearly always binding too strongly. Other functionals' values weren't checked against measurements. Levels in wide-gap oxides and nitrides are probably less sure, since they move with the share of exact exchange. The large cell moved about 95% of r²SCAN's levels and bindings by 0.09 eV or less, though it tends to move a layered host's further. Searching 61 defects again, with three times the random moves, found a lower state in HSE06 for 5 of them, by 0.2 to 0.5 eV, and at 7 of 183 stable charges.", "definitions": "The two parts are nearest neighbours of their kinds of site, and an interstitial lies beside its partner or on an atom beside it. A binding energy is the separate parts' energy less the pair's, so it's positive where they attract. At a fixed charge the parts share it in the cheapest way that their counted states allow, which may leave a hole (h⁺) or an electron (e⁻) to the crystal. At a given Fermi level each has its own stable charge, and electrons come and go at that level. A neutral defect is the lowest of its neutral state and its charged ones with their carriers given to the crystal, at the band's edge or self-trapped. Each charge has the lowest sites, shape and spin that were found for it, so a level may join states on unlike sites. Levels are thermodynamic. Stable charges, structures and unlabelled values are HSE06's. A level at or just beyond an edge is of a localised state, and may lie inside the real gap, above all where HSE06's is too narrow. Another functional's values are for the same charges, from its own valence band, and may lie outside its own gap. They're left out where no such state was obtained in it, or its lowest isn't counted. A state isn't counted if a carrier has over 30% of its weight spread on the far half of the atoms, so shallow, hydrogen-like levels are missing, and such a donor or acceptor shows as charged across the gap. Nor is one in which the host breaks down at an extreme charge, by joining its anions with more holes than the parts bring or by further atoms leaving their sites, though most that have a milder charge's shape do count, as do most pairs with v_O at +2. Such states weren't searched in full. A state's energy is its cell's less the perfect cell's, with its electrons exchanged at the valence band's top and no reservoir for its atoms. Its nearest atoms are in Å from its middle. An atom's moment is the spin in its share of the cell, which can be a neighbour's dangling bond's. A small v is a vacancy.", "notes_with_values_in_HSE06_unless_they_name_another_method": [], "band_gap_eV": {"HSE06": 3.2, "r2SCAN": 2.35}, "binding_energies": {"at_fixed_charge": [{"reaction": "C_Ga(+1) + Zn_Ga(0) → C_Ga–Zn_Ga(+1)", "binding_eV": {"HSE06": 1.3, "r2SCAN": 0.94, "r2SCAN_in_the_large_cell": 0.94}}, {"reaction": "C_Ga(+1) + Zn_Ga(-1) → C_Ga–Zn_Ga(0)", "binding_eV": {"HSE06": 0.65, "r2SCAN": 0.67, "r2SCAN_in_the_large_cell": 0.65}}], "by_fermi_level_in_HSE06": [{"fermi_level": "the valence band's top", "reaction": "C_Ga(+2) + Zn_Ga(0) + e⁻ → C_Ga–Zn_Ga(+1)", "binding_eV": {"HSE06": 1.14}}, {"fermi_level": "mid-gap", "reaction": "C_Ga(+1) + Zn_Ga(-1) → C_Ga–Zn_Ga(0)", "binding_eV": {"HSE06": 0.65}}, {"fermi_level": "the conduction band's bottom", "reaction": "C_Ga(+1) + Zn_Ga(-1) → C_Ga–Zn_Ga(0)", "binding_eV": {"HSE06": 0.65}}], "between_neutral_defects_in_HSE06": {"binding_eV": {"HSE06": 3.51}, "with_their_carriers_in_the_crystal": ["C_Ga(+1)"]}, "further_apart_in_r2SCAN": {"charge": 0, "about": "Some pairings beyond nearest neighbours, on the nearest pair's kinds of site, each relaxed once at its spin, with no search. A negative energy means that it's bound more strongly.", "pairings": [{"sites_apart_Å": 4.5, "energy_above_the_nearest_pair_eV": {"r2SCAN": 0.33}}, {"sites_apart_Å": 4.5, "energy_above_the_nearest_pair_eV": {"r2SCAN": 0.34}}, {"sites_apart_Å": 4.5, "energy_above_the_nearest_pair_eV": {"r2SCAN": 0.36}}, {"sites_apart_Å": 4.5, "energy_above_the_nearest_pair_eV": {"r2SCAN": 0.37}}]}}, "stable_charges_in_HSE06": [1, 0], "charge_transition_levels": [{"transition": "(+1/0)", "above_valence_band_eV": {"HSE06": 0.99, "r2SCAN": 0.46, "r2SCAN_in_the_large_cell": 0.48}, "below_conduction_band_in_HSE06_eV": 2.21}], "parts_alone": {"C_Ga": {"stable_charges_in_HSE06": [2, 1], "charge_transition_levels": [{"transition": "(+2/+1)", "above_valence_band_eV": {"HSE06": 0.16, "r2SCAN": -0.27, "r2SCAN_in_the_large_cell": -0.27}, "below_conduction_band_in_HSE06_eV": 3.04}]}, "Zn_Ga": {"stable_charges_in_HSE06": [0, -1], "charge_transition_levels": [{"transition": "(0/-1)", "above_valence_band_eV": {"HSE06": 0.34, "r2SCAN": 0.2, "r2SCAN_in_the_large_cell": 0.19}, "below_conduction_band_in_HSE06_eV": 2.86}]}}, "states": [{"method": "HSE06", "charge": 2, "stable_for_fermi_levels_eV": null, "net_spin_μB": 0, "structure": "One C lies 0.64 Å from a 4-fold site of Ga, with 3 N at 1.34 to 1.44 Å. One Zn lies on a 4-fold site of Ga, with 3 N at 1.95 to 1.98 Å. Those two atoms are 3.60 Å apart.", "energy_eV": {"HSE06": 4002.743}, "of_which_Kumagai_Oba_correction_eV": 0.327}, {"method": "HSE06", "charge": 1, "stable_for_fermi_levels_eV": [0.0, 0.99], "net_spin_μB": 1, "structure": "One Zn lies on a 4-fold site of Ga, with 3 N at 1.96 to 1.98 Å. One C lies 0.65 Å from a 4-fold site of Ga, with 3 N at 1.34 to 1.43 Å. Those two atoms are 3.62 Å apart. Its largest moments, in μB, are 0.86 on N.", "energy_eV": {"HSE06": 4001.663}, "of_which_Kumagai_Oba_correction_eV": 0.058, "nearest_atoms": ["Zn 0.00 1.33 1.23", "C 0.00 -1.33 -1.23", "N 0.00 -1.07 0.09", "N 1.24 -1.58 -1.90", "N -1.24 -1.57 -1.90", "N -1.67 2.09 0.54", "N 1.66 2.09 0.54", "N 0.00 1.13 3.20", "Ga -1.57 -3.54 -1.35", "Ga 1.57 -3.55 -1.35", "N 0.00 1.44 -2.13"], "next_state_found": {"method": "HSE06", "higher_by_eV": {"HSE06": 0.25}, "net_spin_μB": 1, "structure": "One C lies 0.53 Å from a 4-fold site of Ga, with 3 N at 1.36 to 1.43 Å. One Zn lies on a 4-fold site of Ga, with 4 N at 1.97 to 2.33 Å. Those two atoms are 2.87 Å apart. Its largest moments, in μB, are 0.85 on N."}}, {"method": "HSE06", "charge": 0, "stable_for_fermi_levels_eV": [0.99, 3.2], "net_spin_μB": 0, "structure": "One Zn lies on a 4-fold site of Ga, with 3 N at 1.96 to 2.00 Å. One C lies 0.63 Å from a 4-fold site of Ga, with 3 N at 1.34 to 1.44 Å. Those two atoms are 3.57 Å apart.", "energy_eV": {"HSE06": 4002.649}, "of_which_Kumagai_Oba_correction_eV": 0, "nearest_atoms": ["Zn 0.00 1.31 1.21", "C 0.00 -1.31 -1.21", "N 0.00 -1.09 0.11", "N 1.24 -1.60 -1.88", "N -1.25 -1.59 -1.88", "N -1.67 2.09 0.55", "N 1.66 2.09 0.54", "N 0.00 1.12 3.20", "N 0.00 1.25 -2.05"], "next_state_found": {"method": "HSE06", "higher_by_eV": {"HSE06": 0.21}, "net_spin_μB": 0, "structure": "One C lies 0.51 Å from a 4-fold site of Ga, with 3 N at 1.37 to 1.44 Å. One Zn lies on a 4-fold site of Ga, with 4 N at 1.98 to 2.24 Å. Those two atoms are 2.86 Å apart."}}, {"method": "HSE06", "charge": -1, "stable_for_fermi_levels_eV": null, "net_spin_μB": 1, "structure": "One C lies 0.56 Å from a 4-fold site of Ga, with 3 N at 1.44 to 1.48 Å. One Zn lies on a 4-fold site of Ga, with 4 N at 2.01 to 2.17 Å. Those two atoms are 3.16 Å apart. Its largest moments, in μB, are 0.59 on C.", "energy_eV": {"HSE06": 4006.299}, "of_which_Kumagai_Oba_correction_eV": 0.269}], "search": {"charges_tried": [-2, -1, 0, 1, 2, 3, 4], "r2SCAN_relaxations_in_the_small_cell": 423, "r2SCAN_relaxations_in_the_main_cell": 54, "HSE06_relaxations": 12}, "host_crystal": {"lattice": "relaxed in r²SCAN", "primitive_cell_Å": ["3.1830 0.0000 0.0000", "-1.5915 2.7566 0.0000", "0.0000 0.0000 5.1833"], "atoms_Å": ["Ga 0.0000 1.8377 0.0001", "Ga 1.5915 0.9189 2.5917", "N 0.0000 1.8377 1.9530", "N 1.5915 0.9189 4.5447"], "static_permittivity_in_r2SCAN_xx_yy_zz": [9.6, 9.6, 10.6], "supercells": {"small": {"atoms": 72, "nearest_image_Å": 9.9}, "main": {"atoms": 156, "nearest_image_Å": 12.6, "matrix": [[3, -1, 1], [-2, -3, 2], [1, -2, -2]], "k_point": [0.23, 0.27, 0.25]}, "large": {"atoms": 312, "nearest_image_Å": 16.4}}}, "run_times": ["search of many r²SCAN relaxations, four at a time, in the small cell, 11 runs (72 atoms): 744 to 1,591 s each on 16 vCPUs (AMD EPYC).", "r²SCAN relaxation, in the main cell, 59 runs: 49 to 425 s each on 8 vCPUs (AMD EPYC, Intel Xeon).", "HSE06 band edges, in the primitive cell (4 atoms): 11 s on 32 vCPUs (AMD EPYC).", "r²SCAN band edges, in the primitive cell, 2 runs (4 atoms): 6 to 9 s each on 32 vCPUs (AMD EPYC).", "HSE06 relaxation, in the main cell, 13 runs: 6 to 13 s each on one H100.", "r²SCAN relaxation, in the large cell: 58 s on 32 vCPUs (AMD EPYC).", "r²SCAN relaxation, in the large cell, 2 runs: 6 to 10 s each on one H100."]}